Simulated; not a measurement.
{"formula": "C12H10CrO6", "space_group": "P2_1", "property": "relaxed structure and formation energy", "method": {"name": "r²SCAN+rVV10", "program": "dft", "known_error": "On molecular and organic crystals with hydrogen in our tests, none with a Hubbard U, it put 14 formation energies 0.1 eV per atom below their measured enthalpies, and made volumes 5% too small, on average. Its competing phases and elements may have used any of our builds. Put on one zero, their energies agreed within 0.13 meV per atom in nine of ten, but about one magnetic run in fifty ended in another state."}, "notes": ["The hull is built from a list of measured and predicted phases of these elements, in the same method. Most of those were relaxed by a learned potential and then loosely by DFT, which in a few left the potential's cell as it was.", "In our tests the cohesive energies of 22 transition metals missed by 0.4 eV per atom on average, and a compound carries its elements' errors in proportion.", "The formation energy leaves out zero-point energy, which matters with so much hydrogen.", "The cohesive energy is relative to free atoms, and not to free molecules.", "An organic compound can lie far above the hull and still keep, since its bonds change only over high barriers.", "The groups are judged by their atoms' distances, and leave out bonds to metals.", "A label such as H1 counts that element's sites, in the structure's order.", "Our list of phases has no other structure of this formula, so none was compared.", "In a crystal of molecules, the gap in r²SCAN+rVV10 was typically 35 to 45% narrower than by G₀W₀ in our tests."], "values": {"formation_energy_eV_per_atom": -0.361, "energy_above_hull_meV_per_atom": 366, "cohesive_energy_eV_per_atom": 5.08, "band_gap_eV": 2.34, "gap_is_direct": false, "least_direct_gap_eV": 2.38, "density_g_per_cm3": 1.69, "volume_Å3_per_atom": 10.21, "magnetic_order": "none", "covalent_groups_of_non_metals_per_formula_unit": {"C9H10O3": 1, "CO": 3}, "dimensions_of_bonding": 0, "is_polar": true, "nearest_neighbours_Å": {"H–C": 1.08, "C–O": 1.16, "C–C": 1.4, "Cr–C": 1.82}, "neighbours": {"Cr": "9 C (3 at 1.82 to 1.83 and 6 at 2.19 to 2.28 Å)", "H1, H2, H3, H4, H5, H6, H7, H8, H9 and H10": "1 C at 1.08 to 1.10 Å", "C1, C2 and C3": "1 O at 1.16 Å and 1 Cr at 1.82 to 1.83 Å (O–C–Cr 176 to 178°)", "C4": "3 H at 1.09 Å and 1 O at 1.44 Å", "C5, C7, C8 and C10": "1 H at 1.08 Å, 2 C at 1.40 to 1.42 Å (C–C–C 119 to 121°) and 1 Cr at 2.19 to 2.25 Å", "C6": "1 H at 1.10 Å, 1 O at 1.22 Å and 1 C at 1.47 Å (O–C–C 123°)", "C9": "3 C (1 at 1.42, 1 at 1.43 and 1 at 1.47 Å) and 1 Cr at 2.24 Å", "C11": "2 H at 1.09 Å (111° apart) and 2 O at 1.38 and 1.44 Å (O–C–O 112°)", "C12": "1 O at 1.34 Å, 2 C at 1.41 and 1.43 Å and 1 Cr at 2.28 Å", "O1, O2, O3 and O4": "1 C at 1.16 to 1.22 Å", "O5 and O6": "2 C at 1.34 to 1.44 Å (113 to 119° apart)"}, "lowest_mixture_of_other_formulas": [{"formula": "C", "share_of_atoms": 0.405}, {"formula": "H2O", "space_group": "R-3", "share_of_atoms": 0.31, "formation_energy_eV_per_atom": -1.067, "structure_is_from": "the Materials Project"}, {"formula": "Cr(OH)3", "space_group": "R-3", "share_of_atoms": 0.241, "formation_energy_eV_per_atom": -1.597, "structure_is_by_analogy": true}, {"formula": "CH4", "space_group": "I-43m", "share_of_atoms": 0.043, "formation_energy_eV_per_atom": -0.258, "structure_is_from": "the Materials Project"}], "energy_above_that_mixture_meV_per_atom": 366}, "structure": {"cell": {"a": 6.454, "b": 13.501, "c": 7.006, "beta": 104.11}, "sites": [["Cr", "2a", 0.2023, -0.0044, 0.0291], ["H", "2a", 0.0855, 0.8376, 0.5836], ["H", "2a", 0.0768, 0.7068, 0.5507], ["H", "2a", 0.1461, 0.7848, 0.3701], ["H", "2a", 0.2596, 0.1387, 0.7254], ["H", "2a", 0.351, 0.9637, 0.6588], ["H", "2a", 0.3352, 0.4332, 0.5278], ["H", "2a", 0.3369, 0.2119, 0.3621], ["H", "2a", 0.3602, 0.2072, 0.0577], ["H", "2a", 0.4631, 0.6976, 0.41], ["H", "2a", 0.5221, 0.8558, 0.9412], ["C", "2a", 0.0432, 0.5518, 0.113], ["C", "2a", 0.0746, 0.8738, 0.9867], ["C", "2a", 0.1059, 0.0131, 0.2507], ["C", "2a", 0.1582, 0.7749, 0.5274], ["C", "2a", 0.3452, 0.0917, 0.8436], ["C", "2a", 0.3565, 0.4026, 0.6774], ["C", "2a", 0.3965, 0.9937, 0.806], ["C", "2a", 0.4038, 0.1318, 0.0353], ["C", "2a", 0.4496, 0.4701, 0.8403], ["C", "2a", 0.4936, 0.9332, 0.9647], ["C", "2a", 0.494, 0.6994, 0.5698], ["C", "2a", 0.5082, 0.0717, 0.194], ["O", "2a", 0.0106, 0.2979, 0.0457], ["O", "2a", 0.0446, 0.0267, 0.3912], ["O", "2a", 0.193, 0.5916, 0.2049], ["O", "2a", 0.3033, 0.3181, 0.7043], ["O", "2a", 0.3782, 0.7726, 0.6344], ["O", "2a", 0.4336, 0.6015, 0.6182]], "relaxed_in": "r²SCAN+rVV10", "before_relaxation": {"source": "a measured one from the Crystallography Open Database", "space_group": "P2_1", "cell": {"a": 6.681, "b": 13.75, "c": 7.411, "beta": 106.18}, "sites": [["Cr", "2a", 0.1962, 0, 0.025], ["H", "2a", 0.0924, 0.8193, 0.5776], ["H", "2a", 0.1021, 0.7068, 0.5473], ["H", "2a", 0.1548, 0.7788, 0.4031], ["H", "2a", 0.269, 0.1312, 0.7511], ["H", "2a", 0.3512, 0.9717, 0.6969], ["H", "2a", 0.358, 0.4262, 0.5628], ["H", "2a", 0.359, 0.2069, 0.356], ["H", "2a", 0.3684, 0.1966, 0.0555], ["H", "2a", 0.4717, 0.7001, 0.4497], ["H", "2a", 0.4973, 0.8704, 0.9466], ["C", "2a", 0.0496, 0.5514, 0.1147], ["C", "2a", 0.0709, 0.8787, 0.9898], ["C", "2a", 0.1063, 0.0155, 0.2362], ["C", "2a", 0.1644, 0.7682, 0.5332], ["C", "2a", 0.338, 0.0922, 0.8518], ["C", "2a", 0.3787, 0.4036, 0.6848], ["C", "2a", 0.3827, 0.9955, 0.819], ["C", "2a", 0.3961, 0.1318, 0.0356], ["C", "2a", 0.468, 0.471, 0.8431], ["C", "2a", 0.4737, 0.9353, 0.9689], ["C", "2a", 0.4941, 0.6956, 0.5845], ["C", "2a", 0.4973, 0.0712, 0.1889], ["O", "2a", 0.0163, 0.3064, 0.0366], ["O", "2a", 0.0509, 0.0273, 0.3688], ["O", "2a", 0.2039, 0.584, 0.2079], ["O", "2a", 0.3321, 0.3213, 0.7072], ["O", "2a", 0.3794, 0.7677, 0.6405], ["O", "2a", 0.4423, 0.5997, 0.6295]]}}, "measured": ["Measured at an unlisted temperature: a = 6.681 Å, b = 13.750 Å, c = 7.411 Å and β = 106.18° (J. Chem. Soc., Perkin Trans. 1, 2001; COD 7204268). The relaxed volume is 9.4% smaller. In the measured cell, the relaxed fractional coordinates put every atom but H within 0.20 Å of its measured place, and every H within 0.31 Å. A measured place of H is often rough, above all where it was found with X-rays, which hardly see H and put it too near the atom that it is bonded to."], "notes_on_the_results": {"notes": ["DFT reaches this structure both by itself and after a learned potential has taken the relaxation's first steps. No distortion of lower symmetry was looked for, except any that an order of spins or orbitals brings, so the crystal may be unstable against one.", "Its volume ends 9% smaller than in the measured structure from which it began. The calculation leaves out thermal and zero-point expansion.", "The strongest bonds, judged by their lengths, form separate CrH₁₀C₁₂O₆ groups, and the shortest contact between those is H–H at 2.14 Å. Between atoms other than H it is O–O at 2.94 Å.", "The formation energy is relative to antiferromagnetic bcc Cr, H₂ molecules, graphite and O₂ molecules.", "No moments survive from a start with parallel spins.", "The band gap is indirect, from a point near k = (0.5, 0, −0.3) to the zone-boundary point k = (0, 0, 0.5). The least direct gap lies at the zone-boundary point k = (0.5, 0, 0). Here k is in the reciprocal axes of the conventional cell."]}, "run_times": {"relaxation_and_ground_state": ["The learned potential PET-OMat, first guess at the structure, which DFT may not use (58 atoms): 17 s on 4 vCPUs (Intel Xeon).", "r²SCAN+rVV10 single point, 2 runs (58 atoms, spin-polarised): 12 s (12 k-points) and 43 s (20 k-points) on 16 vCPUs.", "r²SCAN+rVV10 relaxation, 4 runs (58 atoms): from 18 s (12 k-points, 10 steps) to 40 s (12 k-points, 15 steps) on 16 vCPUs, summing to 1.9 min.", "r²SCAN+rVV10 single point with band energies, 2 runs (58 atoms, 18 k-points): 62 s (bands at 50 k-points) and 79 s (bands at 94 k-points) on 16 vCPUs (Intel Xeon).", "Together these used 83 vCPU-minutes."]}}